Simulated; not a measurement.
{"material": "amorphous SiO₂/largely crystalline HfO₂ with an oxide layer of 75% Sr and 25% Zr", "family": "dipole layers between amorphous silica and largely crystalline hafnia", "design": {"dopant": "Sr", "codopant": "Zr", "share": 25}, "added_cations_1e14_per_cm2": {"Sr": 5.44, "Zr": 1.81}, "method": "Learned potentials made this structure. NEP89 quenched the two films, and PET-MAD relaxed them, and then, with every mass set to 25 u, melted the middle of the stack at 5000 K, held it at 3200 K for 4.5 ps, cooled it to 1400 K in 9 ps and then to 100 K, and relaxed it. r²SCAN at 500 eV (PAW, Γ point, dipole correction) then relaxed it for up to 12 steps, towards 0.12 eV/Å. Atoms tagged 0 stayed where the potentials put them, and those tagged 2 moved as one body. The undoped stacks' and crystalline oxides' values were calculated beforehand in the DFT code, with the same PAW files. A threshold shift is the vacuum step of a blank, which is the same stack with a layer of HfO₂, less this stack's.", "check_against_measurements": "This method missed its check: for six elements, differences between mean shifts were 0.32 V off, where 0.25 was allowed and predicting no change gives 0.44. That supports a large change's direction, and not its size. The other quantities are unchecked. Measured with Sr alone, in other stacks: the most negative of five caps of unknown dose (Kirsch et al., Applied Physics Letters, 2008), whose shifts were 0.25 to 0.6 V in size (Sivasubramani et al., VLSI Symposium 2007). No measured shift was compared for Zr.", "limits": "There is no silicon channel, gate metal or fixed charge, and the layer was put at the interface by hand. The potentials have no explicit long-range electrostatics. PET-MAD's energies favour large dipoles more than r²SCAN's do, so it probably exaggerates differences between layers. The slab's free faces can set its gap. The melt's height is fixed by an assumed volume for each oxide, which the added thickness mostly repeats.", "note": "This is one small glass. Its step scatters from glass to glass by 0.6 to 1.2 V, depending on the layer, so only the mean of many is a prediction. A state's shares are as the DFT code divides it among the atoms, and another division would give other shares.", "zero_of_the_shifts": "The blank only adds HfO₂ to HfO₂, which should shift nothing, yet its vacuum step lies 0.26 ± 0.05 V from that of the stack with no layer, for an unknown cause. So the zero of these shifts is unsure by about that much, and those from the blank were mostly more negative than the measured ones.", "threshold_shift_of_all_cells_V": {"mean": -1.057, "standard_error": 0.075, "cells": 128, "mean_from_the_stack_with_no_layer": -0.793}, "r2SCAN": {"vacuum_step_hafnia_less_silica_eV": -0.084, "slab_gap_eV": 3.917, "highest_filled_state_shares": {"O": 0.95, "Si": 0.0, "Hf": 0.04, "Sr": 0.01, "Zr": 0.0}, "lowest_empty_state_shares": {"O": 0.67, "Si": 0.26, "Hf": 0.02, "Sr": 0.05, "Zr": 0.0}, "threshold_shift_V": -1.416, "largest_force_left_eV_per_angstrom": 0.109, "dopants": {"Sr": {"effective_coordination_number": 5.91, "oxygen_bond_angstrom": 2.603, "share_of_its_oxygens_on_Si": 0.39, "share_of_its_oxygens_on_Hf": 0.76}, "Zr": {"effective_coordination_number": 5.08, "oxygen_bond_angstrom": 2.092, "share_of_its_oxygens_on_Si": 0.0, "share_of_its_oxygens_on_Hf": 1.0}}, "Si_O_Si_bridges": 43, "oxygens_on_one_Si": 10, "O_O_bonds": 0}, "structure_from_the_learned_potentials": {"cell_angstrom": [10.5, 10.5, 29.0], "elements": "O Si O O O O Si O O O Si O O O Si O O Si O Si O Si O O O Si O Si Si O Si Si O O O O Si O O O O O Si O O O O O Si Si Si Si O O O O O O O O Si O O Si Si Si O O Si O Si O O Hf O Hf Hf Hf Hf O Hf O Hf Hf O O Hf O Hf O Hf O Hf O O Hf O O O Hf O Hf O O O O O O O O O O Hf O O O O O O O O O O O Hf Hf Hf O Hf O O Hf O O O O Hf O Hf O Hf O O O O Sr O Sr O Sr O O Sr O O O Zr O Sr O Sr Zr", "tags": "010100001001101001000101011101000010001111011110110101011011111010010011112211221221121212112222111112212221122121222111122212211112121112222121111111111111111111", "positions_angstrom": [[2.121, 7.28, 5.2], [6.221, 8.697, 9.968], [10.264, 1.556, 7.935], [3.053, 1.892, 11.9], [2.691, 8.242, 7.689], [8.355, 8.876, 6.754], [4.831, 10.38, 6.084], [0.05, 10.174, 5.974], [5.774, 1.563, 12.179], [6.27, 8.581, 8.322], [0.687, 0.964, 6.711], [1.181, 0.053, 10.776], [1.558, 2.412, 9.776], [10.127, 7.461, 5.571], [1.164, 8.95, 11.114], [0.096, 8.623, 7.987], [5.405, 4.219, 6.35], [4.844, 4.886, 9.982], [1.073, 3.748, 7.54], [0.381, 2.865, 8.694], [3.674, 9.359, 5.505], [8.53, 3.522, 10.688], [3.021, 3.514, 5.677], [7.342, 7.621, 10.464], [0.8, 4.905, 5.216], [0.866, 0.654, 19.028], [4.247, 3.944, 12.714], [4.566, 2.64, 11.773], [0.868, 6.426, 5.784], [5.01, 3.267, 10.323], [1.425, 3.586, 5.964], [3.498, 0.993, 8.306], [4.831, 1.484, 5.609], [4.603, 10.494, 7.676], [6.635, 10.227, 10.346], [6.742, 6.724, 6.592], [9.913, 8.779, 6.524], [4.023, 2.496, 7.908], [3.511, 0.619, 9.841], [1.758, 4.908, 12.591], [8.11, 0.183, 12.472], [7.873, 4.942, 10.249], [6.857, 8.356, 6.836], [3.319, 5.182, 10.46], [2.439, 8.69, 12.081], [9.803, 3.514, 9.673], [5.663, 5.709, 11.095], [1.055, 6.288, 7.402], [3.225, 5.176, 12.118], [7.215, 6.15, 11.145], [1.317, 7.613, 8.292], [9.501, 9.868, 13.093], [0.813, 2.128, 5.561], [10.278, 8.821, 11.987], [2.126, 0.716, 7.454], [4.57, 8.896, 13.635], [8.786, 3.533, 12.271], [6.137, 9.443, 5.84], [7.741, 2.093, 10.458], [1.321, 7.81, 9.936], [4.015, 8.187, 12.308], [10.043, 5.142, 14.141], [3.736, 6.614, 12.707], [5.452, 5.758, 6.963], [7.113, 0.891, 11.345], [3.242, 7.932, 6.172], [4.287, 6.706, 6.356], [4.858, 8.417, 10.89], [4.372, 2.923, 6.365], [5.309, 5.519, 8.57], [2.254, 1.239, 10.632], [9.03, 8.853, 14.275], [5.339, 1.861, 19.33], [8.078, 4.697, 13.981], [2.618, 3.497, 21.779], [4.368, 4.911, 22.265], [4.413, 8.472, 15.775], [0.103, 4.385, 15.925], [4.368, 10.158, 22.278], [6.122, 6.023, 21.985], [5.928, 8.783, 19.69], [9.617, 3.493, 21.783], [0.868, 4.909, 22.265], [2.661, 8.662, 19.644], [3.65, 8.263, 17.819], [2.618, 0.771, 21.982], [8.302, 7.804, 15.889], [4.367, 8.784, 23.75], [9.637, 3.533, 19.611], [7.864, 3.536, 23.738], [4.225, 0.708, 18.158], [8.988, 3.215, 15.229], [9.619, 2.242, 23.367], [2.617, 8.745, 21.795], [4.364, 3.539, 23.736], [0.869, 10.157, 22.278], [0.939, 2.21, 19.541], [1.269, 2.856, 15.468], [8.023, 4.718, 20.159], [7.997, 0.276, 18.252], [8.059, 2.236, 19.261], [7.87, 4.909, 22.268], [0.868, 6.343, 23.796], [9.507, 4.114, 17.682], [4.368, 1.1, 23.795], [6.115, 3.499, 21.781], [6.116, 8.746, 21.795], [0.814, 4.699, 20.095], [6.03, 4.392, 17.893], [0.869, 1.099, 23.797], [0.871, 3.538, 23.736], [10.3, 6.994, 16.463], [2.618, 7.49, 23.374], [4.265, 7.396, 20.033], [7.874, 6.343, 23.799], [9.618, 0.766, 21.987], [6.12, 0.771, 21.985], [1.184, 7.584, 18.902], [4.229, 0.097, 16.162], [4.512, 6.482, 16.344], [6.547, 7.182, 18.734], [9.619, 6.021, 21.981], [9.616, 8.742, 21.794], [4.368, 6.344, 23.794], [4.789, 6.207, 18.372], [7.867, 10.156, 22.28], [6.118, 2.247, 23.366], [8.551, 8.977, 17.475], [2.604, 3.788, 19.455], [1.813, 5.489, 15.688], [2.284, 8.362, 15.508], [2.619, 2.248, 23.364], [0.894, 10.024, 20.202], [2.617, 6.023, 21.98], [7.863, 5.83, 15.672], [2.821, 5.341, 18.174], [6.298, 3.448, 19.697], [7.868, 1.098, 23.8], [9.62, 7.489, 23.374], [0.868, 8.784, 23.75], [6.12, 7.492, 23.376], [6.444, 8.607, 15.617], [7.863, 8.783, 23.752], [4.227, 10.054, 20.057], [10.109, 0.579, 18.023], [6.324, 0.437, 14.746], [7.285, 1.478, 16.742], [3.737, 4.074, 15.889], [2.213, 0.058, 18.257], [1.0, 6.966, 13.784], [4.467, 4.583, 20.063], [7.768, 9.77, 20.086], [9.336, 7.611, 19.489], [0.044, 0.455, 13.61], [6.02, 10.074, 18.151], [6.457, 3.625, 14.936], [7.507, 3.459, 16.617], [7.697, 6.161, 12.654], [0.498, 2.895, 13.113], [3.256, 2.569, 17.975], [1.321, 0.371, 15.802], [1.781, 7.032, 16.993]]}, "structure_after_r2SCAN": {"cell_angstrom": [10.5, 10.5, 29.0], "elements": "O Si O O O O Si O O O Si O O O Si O O Si O Si O Si O O O Si O Si Si O Si Si O O O O Si O O O O O Si O O O O O Si Si Si Si O O O O O O O O Si O O Si Si Si O O Si O Si O O Hf O Hf Hf Hf Hf O Hf O Hf Hf O O Hf O Hf O Hf O Hf O O Hf O O O Hf O Hf O O O O O O O O O O Hf O O O O O O O O O O O Hf Hf Hf O Hf O O Hf O O O O Hf O Hf O Hf O O O O Sr O Sr O Sr O O Sr O O O Zr O Sr O Sr Zr", "tags": "010100001001101001000101011101000010001111011110110101011011111010010011112211221221121212112222111112212221122121222111122212211112121112222121111111111111111111", "positions_angstrom": [[2.121, 7.28, 5.2], [6.237, 8.75, 9.954], [10.264, 1.556, 7.935], [3.065, 1.927, 11.893], [2.691, 8.242, 7.689], [8.355, 8.876, 6.754], [4.831, 10.38, 6.084], [0.05, 10.174, 5.974], [5.799, 1.632, 12.14], [6.27, 8.581, 8.322], [0.687, 0.964, 6.711], [1.204, 0.075, 10.656], [1.569, 2.448, 9.773], [10.127, 7.461, 5.571], [1.189, 8.993, 11.05], [0.096, 8.623, 7.987], [5.405, 4.219, 6.35], [4.867, 4.926, 9.993], [1.073, 3.748, 7.54], [0.381, 2.865, 8.694], [3.674, 9.359, 5.505], [8.523, 3.592, 10.645], [3.021, 3.514, 5.677], [7.367, 7.691, 10.446], [0.8, 4.905, 5.216], [1.02, 0.812, 18.858], [4.238, 4.01, 12.694], [4.568, 2.696, 11.765], [0.868, 6.426, 5.784], [5.003, 3.308, 10.311], [1.425, 3.586, 5.964], [3.498, 0.993, 8.306], [4.831, 1.484, 5.609], [4.603, 10.494, 7.676], [6.632, 10.29, 10.306], [6.742, 6.724, 6.592], [9.913, 8.779, 6.524], [4.023, 2.496, 7.908], [3.539, 0.659, 9.844], [1.747, 5.028, 12.499], [8.162, 0.278, 12.382], [7.92, 5.032, 10.193], [6.857, 8.356, 6.836], [3.349, 5.259, 10.436], [2.469, 8.77, 12.017], [9.812, 3.545, 9.651], [5.714, 5.738, 11.085], [1.055, 6.288, 7.402], [3.228, 5.263, 12.086], [7.256, 6.218, 11.118], [1.317, 7.613, 8.292], [9.568, 9.977, 12.991], [0.813, 2.128, 5.561], [10.295, 8.893, 11.896], [2.126, 0.716, 7.454], [4.647, 9.009, 13.507], [8.752, 3.592, 12.226], [6.137, 9.443, 5.84], [7.724, 2.173, 10.377], [1.338, 7.805, 9.923], [4.039, 8.257, 12.24], [10.088, 5.278, 14.018], [3.776, 6.691, 12.663], [5.452, 5.758, 6.963], [7.127, 0.969, 11.282], [3.242, 7.932, 6.172], [4.287, 6.706, 6.356], [4.854, 8.451, 10.807], [4.372, 2.923, 6.365], [5.309, 5.519, 8.57], [2.27, 1.272, 10.624], [9.138, 8.975, 14.188], [5.547, 2.0, 19.132], [8.11, 4.794, 13.95], [2.77, 3.656, 21.61], [4.52, 5.071, 22.096], [4.543, 8.64, 15.637], [0.235, 4.602, 15.794], [4.519, 10.318, 22.11], [6.274, 6.183, 21.816], [6.078, 8.932, 19.525], [9.768, 3.653, 21.614], [1.019, 5.068, 22.096], [2.807, 8.825, 19.476], [3.778, 8.474, 17.651], [2.769, 0.931, 21.814], [8.399, 7.91, 15.78], [4.518, 8.944, 23.582], [9.8, 3.706, 19.456], [8.016, 3.695, 23.569], [4.39, 0.853, 18.004], [9.134, 3.352, 15.145], [9.77, 2.402, 23.198], [2.769, 8.905, 21.626], [4.516, 3.699, 23.567], [1.021, 10.316, 22.11], [1.071, 2.366, 19.375], [1.392, 3.038, 15.333], [8.172, 4.866, 19.997], [8.167, 0.389, 18.083], [8.191, 2.463, 18.922], [8.022, 5.068, 22.1], [1.019, 6.503, 23.627], [9.666, 4.303, 17.546], [4.52, 1.26, 23.626], [6.267, 3.658, 21.612], [6.267, 8.906, 21.626], [0.951, 4.873, 19.921], [6.188, 4.551, 17.747], [1.02, 1.258, 23.628], [1.022, 3.697, 23.567], [10.452, 7.036, 16.298], [2.77, 7.65, 23.206], [4.419, 7.55, 19.842], [8.025, 6.502, 23.63], [9.769, 0.925, 21.819], [6.272, 0.931, 21.816], [1.34, 7.751, 18.719], [4.377, 0.277, 15.995], [4.615, 6.653, 16.208], [6.708, 7.33, 18.56], [9.771, 6.181, 21.812], [9.768, 8.902, 21.625], [4.52, 6.504, 23.626], [4.971, 6.334, 18.216], [8.018, 10.316, 22.112], [6.27, 2.406, 23.197], [8.716, 9.077, 17.341], [2.752, 3.957, 19.292], [1.978, 5.645, 15.502], [2.403, 8.523, 15.362], [2.77, 2.407, 23.196], [1.055, 10.187, 20.032], [2.768, 6.183, 21.811], [7.955, 5.945, 15.606], [2.971, 5.497, 18.01], [6.442, 3.613, 19.543], [8.02, 1.257, 23.632], [9.771, 7.649, 23.206], [1.02, 8.944, 23.582], [6.272, 7.652, 23.207], [6.574, 8.743, 15.47], [8.015, 8.943, 23.583], [4.38, 10.216, 19.885], [10.264, 0.711, 17.857], [6.466, 0.606, 14.616], [7.529, 1.515, 16.524], [3.889, 4.199, 15.737], [2.366, 0.249, 18.083], [1.015, 7.121, 13.706], [4.616, 4.739, 19.896], [7.916, 9.938, 19.924], [9.503, 7.711, 19.345], [0.133, 0.567, 13.448], [6.175, 10.197, 17.973], [6.584, 3.664, 14.906], [7.727, 3.501, 16.59], [7.738, 6.26, 12.619], [0.499, 3.031, 13.049], [3.416, 2.729, 17.85], [1.494, 0.546, 15.652], [1.965, 7.169, 16.835]]}, "run_times": ["melt and quench of 2 cells with the learned potential PET-MAD, 64 runs (162 atoms): 3,407 to 6,170 s each on 4 vCPUs (AMD EPYC).", "r²SCAN relaxation, 128 runs (162 atoms): 111 to 1,262 s each on 16 vCPUs (AMD EPYC, Intel Xeon).", "HSE06 single point, 4 runs (162 atoms): 439 to 702 s each on 16 vCPUs (AMD EPYC)."]}